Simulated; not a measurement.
{"formula": "SrS", "space_group": "Fm-3m", "property": "the optical frequencies, with the atoms that move in each", "method": {"name": "lattice dynamics at Γ, starting from the crystal as relaxed in B3LYP", "program": "our DFT code", "run_in": "B3LYP", "as_run": ["Our DFT code calculated the vibrations at Γ by perturbation theory in B3LYP, for the relaxed crystal."], "in_general": "The harmonic frequencies at the zone centre of the primitive cell are calculated in the ground state's own method and magnetic order, for a metal or an insulator. They leave out the longitudinal shift, anharmonicity and the rest of the zone, so they can't show that a crystal is stable. Against 15 or more crystals' measurements, r²SCAN's and HSE06's highest frequency was typically 2 or 3% off, more if soft. Our DFT code gives the force constants, or VASP the forces on displaced atoms, from which our own scripts take them. The scripts impose the crystal's symmetry and the acoustic sum rule, and find the modes."}, "notes": ["Our DFT code calculated the vibrations at Γ by perturbation theory in B3LYP, for the relaxed crystal."], "structure": {"cell": {"a": 6.106}, "sites": [["Sr", "4a", 0, 0, 0], ["S", "4b", 0.5, 0.5, 0.5]], "relaxed_in": "B3LYP", "starting_structure": "a measured one from the Crystallography Open Database"}, "values": {"lowest_optical_vibration_at_Γ_in_cm⁻¹": 170, "highest_vibration_at_Γ_without_the_longitudinal_shift_in_cm⁻¹": 170}, "notes_on_the_results": {"notes": ["Optical vibrations at Γ in cm⁻¹: 170 (×3). Its kinetic energy is 73% S and 27% Sr. In a polar crystal these are the transverse frequencies.", "Each element's frequency in cm⁻¹, if one of its atoms moved in every primitive cell, all in step, with the other atoms held, as a root mean square over sites and directions: Sr 88 and S 146. The root mean square of all the frequencies at Γ, with the three acoustic ones as zero, is 120 cm⁻¹."]}, "run_times": {"this_calculation": ["Our DFT code, B3LYP DFPT Γ-point phonons with their ground state (2 atoms, 6×6×6 k-mesh): 16 s on 16 vCPUs (Intel Xeon)."]}}